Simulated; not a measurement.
{"formula": "KYbW2O8", "space_group": "C2/c", "property": "the optical frequencies, with the atoms that move in each", "method": {"name": "lattice dynamics at Γ, starting from the crystal as relaxed in r²SCAN+rVV10", "program": "our DFT code", "run_in": "r²SCAN+rVV10", "as_run": ["Our DFT code calculated the vibrations at Γ from displacements in r²SCAN+rVV10, for the relaxed crystal, in its magnetic order."], "in_general": "The harmonic frequencies at the zone centre of the primitive cell are calculated in the ground state's own method and magnetic order, for a metal or an insulator. They leave out the longitudinal shift, anharmonicity and the rest of the zone, so they can't show that a crystal is stable. Against 15 or more crystals' measurements, r²SCAN's and HSE06's highest frequency was typically 2 or 3% off, more if soft. Our DFT code gives the force constants, or VASP the forces on displaced atoms, from which our own scripts take them. The scripts impose the crystal's symmetry and the acoustic sum rule, and find the modes.", "caveats": ["An imaginary frequency means that in r²SCAN+rVV10 the crystal would distort along that vibration."]}, "notes": ["Our DFT code calculated the vibrations at Γ from displacements in r²SCAN+rVV10, for the relaxed crystal, in its magnetic order."], "caution": "Some of these results are doubtful; see the notes after them.", "values": {"lowest_optical_vibration_at_Γ_in_cm⁻¹": -35, "highest_vibration_at_Γ_without_the_longitudinal_shift_in_cm⁻¹": 939}, "structure": {"cell": {"a": 10.549, "b": 10.22, "c": 7.455, "beta": 130.61}, "sites": [["K", "4e", 0, 0.2006, 0.25], ["Yb", "4e", 0, 0.7723, 0.25], ["W", "8f", 0.1982, 0.4995, 0.7351], ["O", "8f", 0.0232, 0.3904, 0.9689], ["O", "8f", 0.1225, 0.0817, 0.6868], ["O", "8f", 0.1921, 0.4236, 0.445], ["O", "8f", 0.2234, 0.16, 0.1242]], "relaxed_in": "r²SCAN+rVV10", "starting_structure": "a calculated one from the Materials Project"}, "notes_on_the_results": {"notes": ["Optical vibrations at Γ in cm⁻¹, each with the element that has the largest share of its kinetic energy: 35i (78% Yb), 17 (72% Yb), 87 (81% W), 99 (56% W), 100 (49% K), 103 (51% W), 112 (52% W), 113 (51% Yb), 117 (84% K), 122 (54% W), 131 (49% K), 131 (81% K), 140 (88% K), 150 (68% W), 158 (71% K), 159 (49% K), 163 (90% O), 163 (76% W), 181 (90% O), 184 (80% O), 184 (46% W), 199 (51% W), 202 (90% O), 221 (46% O), 228 (48% O), 236 (94% O), 238 (88% O), 263 (87% O), 263 (57% O), 282 (85% O), 286 (91% O), 289 (99% O), 302 (95% O), 302 (95% O), 304 (99% O), 318 (91% O), 328 (94% O), 347 (93% O), 351 (86% O), 355 (95% O), 372 (87% O), 376 (94% O), 380 (94% O), 397 (93% O), 410 (88% O), 420 (96% O), 426 (97% O), 438 (98% O), 441 (99% O), 454 (99% O), 465 (88% O), 521 (100% O), 533 (100% O), 598 (91% O), 619 (91% O), 681 (98% O), 685 (97% O), 725 (95% O), 748 (95% O), 761 (93% O), 765 (91% O), 771 (93% O), 778 (92% O), 807 (91% O), 837 (93% O), 884 (99% O), 912 (97% O), 929 (98% O), 939 (97% O). In a polar crystal these are the transverse frequencies.", "An imaginary frequency means that in r²SCAN+rVV10 the crystal would distort along that vibration. Moving the atoms along the vibration at 35i cm⁻¹ would lower the space group to P-1.", "With an imaginary vibration, no element's frequency in step with its copies is given, nor the root mean square of all."]}, "run_times": {"this_calculation": ["Our DFT code, r²SCAN+rVV10 finite-difference Γ-point phonons with their ground state, 2 runs (24 atoms, spin-polarised): 5.8 h (75 k-points) and 17 h (294 k-points) on 16 vCPUs."]}}